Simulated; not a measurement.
{"formula": "Rb2EuMgBi2", "space_group": "P-4m2", "property": "Mössbauer parameters", "of": {"nucleus": "151Eu"}, "method": {"name": "r²SCAN+rVV10", "program": "dft", "known_error": "In our tests its isomer shifts missed 26 measured ones by 1.3 mm/s on average, of a range of 14."}, "notes": ["The parameters are for atoms at rest. Velocities are for the γ ray of 21.54 keV. The coupling is eQVzz, for the ground level's tabulated quadrupole moment Q of +903 mb (Stone, IAEA, INDC(NDS)-0833, 2021).", "The isomer shift is against EuF₃, from the density at the nucleus by a straight line that is fitted to the measured shifts of 26 sites. It spreads the shifts of Eu(II) about half as widely again as they are measured. For Eu(III) it has held only in oxides and a fluoride. Beside Cl and Br, r²SCAN left that ion partly divalent, and its shift 4 mm/s too low. We haven't compared this nucleus's calculated couplings with measured ones.", "Spin–orbit coupling is left out, which can move the gradients at and beside Eu and Bi. In our tests it moved some heavy elements' by next to nothing, and Bi's in Bi₂Se₃ by over half.", "The gradients are those of the magnetic state, whose order, uneven filling of the orbitals or slight distortion can give a site a gradient or an asymmetry that the structure's symmetry forbids.", "The remaining notes are on the crystal's structure and ground state.", "r²SCAN can make the volume of a compound of divalent Eu 5% too small.", "r²SCAN puts europium's filled 4f states too high, so the real gap may be much wider than r²SCAN's.", "With spin–orbit coupling a gap in r²SCAN+rVV10 is usually too narrow, so it needn't be nearer the real one than the gap without.", "r²SCAN+rVV10 can choose the wrong magnetic order, or give one to a crystal that really has none."], "structure": {"cell": {"a": 5.234, "c": 8.719}, "sites": [["Rb", "2g", 0, 0.5, 0.3576], ["Eu", "1a", 0, 0, 0], ["Mg", "1b", 0.5, 0.5, 0], ["Bi", "2g", 0, 0.5, 0.7936]], "relaxed_in": "r²SCAN+rVV10", "starting_structure": "a calculated one from the Open Quantum Materials Database"}, "values": {"sites": {"Eu": {"isomer_shift_mm_per_s": -9.1, "quadrupole_coupling_mm_per_s": 2.89, "Vzz_1e21_V_per_m2": 2.3, "asymmetry": 0, "Vzz_axis": "along c"}}}, "ground_state": {"method": "r²SCAN+rVV10", "program": "dft", "energy_above_hull_meV_per_atom": 6, "magnetic_order": "antiferromagnetic"}, "notes_on_the_results": {"notes": ["No hyperfine field is given, since in our tests at Eu and Gd its contact part was 3 to 8 times the whole measured field."]}, "run_times": {"this_property": ["r²SCAN+rVV10 single point with electric field gradients (12 atoms, 200 k-points, spin-polarised): 67 s on 16 vCPUs (Intel Xeon)."]}}